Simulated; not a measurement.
{"formula": "Co2MoAl", "space_group": "P4/mmm", "property": "plasma frequency and Fermi velocity", "method": {"name": "r²SCAN", "program": "The DFT code and BoltzTraP2 26.3.1", "known_error": "In our tests on 28 metals, its plasma frequencies missed the measured ones by 13% in the median and were mostly too high, most of all in the magnets Fe and FeSn, at 1.7 and 2.6 times the measured."}, "notes": ["BoltzTraP2 interpolated the bands from 210 irreducible k-points. The sums over the Fermi surface are at 300 K, without spin–orbit coupling. The plasma frequency is Drude's, unscreened. All electrons are taken to have one mean free path λ, which isn't calculated. Correlations that make electrons heavier are left out.", "These are the figures of the magnetic order that is given, and can change much with that order.", "The remaining notes are on the crystal's structure and ground state.", "r²SCAN puts the magnetic metals Cr, Fe and Co too low in energy beside many of their compounds, so one that has been made can seem unstable, most of all where that element is among its competing phases.", "r²SCAN can give a metal moments that are too large, or that the real one lacks, and can choose the wrong order."], "structure": {"cell": {"a": 2.754, "c": 6.518}, "sites": [["Co", "2g", 0, 0, 0.2665], ["Mo", "1c", 0.5, 0.5, 0], ["Al", "1d", 0.5, 0.5, 0.5]], "relaxed_in": "r²SCAN", "starting_structure": "a calculated one from the Alexandria database"}, "values": {"plasma_frequency_eV": 4.61, "rms_fermi_velocity_1e5_m_per_s": 5.65, "resistivity_times_mean_free_path_1e-16_ohm_m2": 14.0, "lowest_plasma_frequency_eV": 3.79, "highest_plasma_frequency_eV": 4.97, "resistivity_times_mean_free_path_along_best_axis_1e-16_ohm_m2": 12.4, "resistivity_times_mean_free_path_along_worst_axis_1e-16_ohm_m2": 18.8}, "ground_state": {"method": "r²SCAN", "program": "dft", "energy_above_hull_meV_per_atom": 59, "magnetic_order": "antiferromagnetic"}, "notes_on_the_results": {"notes": ["The plasma frequency is 4.97 eV in the ab plane and 3.79 along c, with a root mean square of 4.61. On their own k-mesh, these sums have 0.31 states per eV and atom at the Fermi level.", "The resistivity times λ is 12.4 × 10⁻¹⁶ Ω m² in the ab plane and 18.8 along c, with a harmonic mean of 14.0."]}, "run_times": {"this_property": ["r²SCAN single point with band energies, 3 runs (8 atoms, 972 k-points, spin-polarised): from 9 s (bands at 87 k-points) to 19 s (bands at 320 k-points) on 16 vCPUs (AMD EPYC), summing to 42 s.", "BoltzTraP2, band interpolation and Boltzmann transport, 2 runs (8 atoms, 10 bands): 9 s (87 irreducible k-points) and 11 s (210 irreducible k-points) on 4 vCPUs (AMD EPYC).", "Together these used 13 vCPU-minutes."]}}